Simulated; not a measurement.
{"formula": "Mn11Fe(PO4)12", "space_group": "Pm", "property": "Bader charges", "method": {"name": "r²SCAN+U (U = 1.7 eV on Mn and 2.5 eV on Fe), with Bader's analysis of the density", "program": "our DFT code", "known_error": "In our tests on over 100 crystals, our DFT code's and VASP's mean charges of an element differed by 0.01 e in the median, and by about 0.3 e at most, in perchlorates, where our DFT code's match a calculation with all the electrons."}, "notes": ["Sites are numbered by element in the order of the structure's list, and are given only where an element's atoms differ by 0.05 e or more.", "A Bader charge is not an oxidation state: in a salt it's usually smaller, and in an alloy it also counts how the atoms share the space.", "Our own script averages the atoms' charges, and gives any maximum of the density on a bond between two like atoms of a non-metal or metalloid to those atoms.", "The remaining notes are on the crystal's structure and ground state.", "In our tests on oxides, the gap in r²SCAN with a U missed measured ones by 0.5 eV on average, and was about as often too wide as too narrow.", "r²SCAN+U can choose the wrong magnetic order, or give one to a crystal that really has none."], "caution": "The crystal's structure or ground state is in some doubt; see the notes after the results.", "values": {"mean_charges_e": {"Mn": 1.94, "Fe": 2.03, "P": 3.88, "O": -1.46}, "charges_of_unlike_sites_e": {"O1": -1.43, "O2": -1.43, "O3": -1.44, "O4": -1.44, "O5": -1.48, "O6": -1.45, "O7": -1.49, "O8": -1.43, "O9": -1.44, "O10": -1.43, "O11": -1.47, "O12": -1.48, "O13": -1.47, "O14": -1.47, "O15": -1.47, "O16": -1.47, "O17": -1.43, "O18": -1.44, "O19": -1.44, "O20": -1.43, "O21": -1.48, "O22": -1.47, "O23": -1.47, "O24": -1.47, "O25": -1.47, "O26": -1.43, "O27": -1.48, "O28": -1.44}, "mean_basin_volumes_Å3": {"Mn": 8.5, "Fe": 8.0, "P": 2.7, "O": 14.5}}, "structure": {"cell": {"a": 4.809, "b": 17.786, "c": 9.69, "beta": 90.12}, "sites": [["Mn", "1a", 0, 0, 0], ["Mn", "1a", 0.3321, 0, 0.4999], ["Mn", "1b", 0.5018, 0.5, 0.9286], ["Mn", "2c", 0.0023, 0.334, 0.9997], ["Mn", "2c", 0.3383, 0.3335, 0.4986], ["Mn", "2c", 0.5002, 0.1669, 0.9267], ["Mn", "2c", 0.8325, 0.1671, 0.4259], ["Fe", "1b", 0.8622, 0.5, 0.4373], ["P", "1a", 0.5173, 0, 0.8111], ["P", "1a", 0.8147, 0, 0.3107], ["P", "1b", 0.0254, 0.5, 0.1161], ["P", "1b", 0.316, 0.5, 0.6218], ["P", "2c", 0.0183, 0.167, 0.1156], ["P", "2c", 0.316, 0.1672, 0.6152], ["P", "2c", 0.5195, 0.3334, 0.8109], ["P", "2c", 0.817, 0.3349, 0.3113], ["O", "1a", 0.129, 0, 0.3358], ["O", "1a", 0.2033, 0, 0.8362], ["O", "1a", 0.565, 0, 0.6552], ["O", "1a", 0.7665, 0, 0.1548], ["O", "1b", 0.0761, 0.5, 0.2706], ["O", "1b", 0.2571, 0.5, 0.7764], ["O", "1b", 0.6257, 0.5, 0.5976], ["O", "1b", 0.7111, 0.5, 0.0903], ["O", "2c", 0.0667, 0.1671, 0.2716], ["O", "2c", 0.1319, 0.3344, 0.336], ["O", "2c", 0.1645, 0.0993, 0.0462], ["O", "2c", 0.165, 0.2344, 0.0461], ["O", "2c", 0.1705, 0.4324, 0.0454], ["O", "2c", 0.1648, 0.4332, 0.5486], ["O", "2c", 0.1689, 0.0997, 0.5452], ["O", "2c", 0.1698, 0.235, 0.5459], ["O", "2c", 0.2054, 0.3333, 0.8357], ["O", "2c", 0.268, 0.1668, 0.771], ["O", "2c", 0.5677, 0.3337, 0.6549], ["O", "2c", 0.6299, 0.1672, 0.5899], ["O", "2c", 0.6668, 0.4009, 0.8802], ["O", "2c", 0.6644, 0.0676, 0.8807], ["O", "2c", 0.666, 0.2657, 0.8802], ["O", "2c", 0.6685, 0.0676, 0.3803], ["O", "2c", 0.6709, 0.267, 0.3805], ["O", "2c", 0.704, 0.167, 0.0907], ["O", "2c", 0.6728, 0.4025, 0.3823], ["O", "2c", 0.7694, 0.3349, 0.1553]], "relaxed_in": "r²SCAN+U (U = 1.7 eV on Mn and 2.5 eV on Fe)", "starting_structure": "a calculated one from the Materials Project"}, "ground_state": {"method": "r²SCAN+U", "program": "our DFT code", "energy_above_hull_meV_per_atom": 15, "magnetic_order": "ferrimagnetic", "kind_of_order_is_decided_in_this_method": false}, "notes_on_the_results": {"notes": ["The remaining notes are on the crystal's structure and ground state.", "The magnetic order is undecided, since the lowest states are too close to rank with confidence."]}, "run_times": {"this_property": ["Our DFT code, r²SCAN+U single point with Bader charges (72 atoms, 56 k-points, spin-polarised): 8.7 min on 16 vCPUs (AMD EPYC)."]}}